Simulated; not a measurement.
{"formula": "Y2Ag2SeS3", "space_group": "Cm", "property": "electric field gradients and quadrupole couplings", "method": {"name": "r²SCAN", "program": "dft", "known_error": "In our tests on 74 crystals, 83 quadrupole couplings of various elements lay typically 10% from the measured ones, and within 25% four times in five, though small ones can be far off."}, "notes": ["The gradients are for atoms at rest. Vzz is the tensor's principal value of largest size. A coupling is the size of eQVzz/h, for the isotope's tabulated quadrupole moment Q (Stone, IAEA, INDC(NDS)-0833, 2021). A site's number counts its element's sites in the structure's order.", "The remaining notes are on the crystal's structure and ground state.", "r²SCAN puts Cu's and Ag's filled d levels too high, so such a compound's gap is typically 0.6 to 1.1 eV too narrow, and can close."], "caution": "Some of these results are doubtful; see the notes after them.", "structure": {"cell": {"a": 9.465, "b": 9.226, "c": 4.135, "beta": 90.85}, "sites": [["Ag", "4b", 0, 0.2493, 0], ["Y", "2a", 0.2401, 0, 0.7917], ["Y", "2a", 0.7544, 0, 0.2519], ["Se", "2a", 0.4501, 0, 0.3001], ["S", "2a", 0.0468, 0, 0.2802], ["S", "4b", 0.2482, 0.3004, 0.7555]], "relaxed_in": "r²SCAN", "starting_structure": "a calculated one from the Open Quantum Materials Database"}, "values": {"sites": {"Ag": {"Vzz_1e21_V_per_m2": 6.4, "asymmetry": 0.08}, "Y1": {"Vzz_1e21_V_per_m2": -0.62, "asymmetry": 0.12}, "Y2": {"Vzz_1e21_V_per_m2": 2.08, "asymmetry": 0.85}, "Se": {"Vzz_1e21_V_per_m2": 7.61, "asymmetry": 0.75}, "S1": {"Vzz_1e21_V_per_m2": 3.96, "asymmetry": 0.55, "Vzz_axis": "along b", "isotope": "33S", "quadrupole_coupling_size_MHz": 6.64, "highest_NQR_line_MHz": 3.48}, "S2": {"Vzz_1e21_V_per_m2": 4.53, "asymmetry": 0.44, "Vzz_axis": "at 22° to its shortest bond (to Ag)", "isotope": "33S", "quadrupole_coupling_size_MHz": 7.61, "highest_NQR_line_MHz": 3.92}}}, "ground_state": {"method": "r²SCAN", "program": "dft", "energy_above_hull_meV_per_atom": 27, "magnetic_order": "none"}, "notes_on_the_results": {"notes": ["By Löwdin's projections, S1's p orbital along the axis of Vzz holds 1.62 electrons, and the two across it 1.64 each on average; S2's p orbital along the axis of Vzz holds 1.61 electrons, and the two across it 1.64 each on average. These counts move charge from anions to cations, so they compare only between sites with like neighbours, and to about 0.03 electron. In our tests an imbalance of under 0.2 electron followed the gradient poorly.", "Where the asymmetry is near 1, Vzz's sign and axis say little."]}, "run_times": {"this_property": ["r²SCAN single point with electric field gradients (8 atoms, 192 k-points): 23 s on 4 vCPUs (AMD EPYC).", "r²SCAN single point (8 atoms, 192 k-points): 28 s on 4 vCPUs (AMD EPYC).", "Together these used 3.4 vCPU-minutes."]}}